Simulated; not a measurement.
{"what": "the Al 2p and O 1s XPS lines at a defect", "defect": "Al in place of Zr", "place": "3.1 Å from the electrode's outer plane at interface 2, in the orthorhombic Hf₀.₅Zr₀.₅O₂", "stack": "orthorhombic Hf₀.₅Zr₀.₅O₂ between TiN(111) electrodes with 5.6 more O per nm²", "series": ["XPS lines: Al in place of the oxide's cation, in a stack of orthorhombic Hf₀.₅Zr₀.₅O₂ between TiN(111) electrodes with 5.6 more O per nm², by its depth", "XPS lines: Impurities in place of the oxide's cation at interface 2, in a stack of orthorhombic Hf₀.₅Zr₀.₅O₂ between TiN(111) electrodes with 5.6 more O per nm², by the element", "XPS lines: Al in place of the oxide's cation at the interface, for orthorhombic Hf₀.₅Zr₀.₅O₂ between electrodes, by the electrode"], "model": "The clean cell has 374 atoms and an area of 160 Å², with sides of 15.2 and 10.5 Å. It repeats the electrode and the oxide with no vacuum, so it's a shorted capacitor with two interfaces, whose outer planes of metal are 18.1 Å apart. The electrode is 7 atomic planes of rock-salt TiN(111), ending in Ti. It's strained by +1.6% and +1.3% in the plane, to fit the oxide, which has r²SCAN's lattice. The oxide has 9 O atoms beyond its formula for each interface. Its interior is polarised across the layers, from interface 2 towards interface 1, and its planes of Hf and Zr alternate. From interface 1 to 2, its planes of 12 cations have 20, 24, 25, 24, 24, 24 and 21 O atoms before, between and after them. The oxide's first layer at interface 1 is polarised the other way, which makes a head-to-head wall about 5 Å in, with an extra O atom. The learned potential PET-MAD annealed its faces from 2200 K, with springs that kept the electrode whole and the layers from mixing. r²SCAN took the lowest of 3 such stacks, tried 14 local disturbances on it (none of the last round lowered it by over 0.06 eV), and relaxed its atoms and period. It is one model, and a real interface has many structures. The Zr atoms at the head-to-head wall can trap electrons, which then count in the charge state of a defect beside them.", "method": "XPS binding energies by ΔSCF in VASP 6.6.1, with plane waves to 420 eV and PAW potentials, in the meta-GGA r²SCAN, the meta-GGA LAK and the GGA PBEsol, each self-consistent. A binding energy is the total energy with one core electron taken from one atom, less the ground state's, with the atoms held. The valence electrons relax about the hole. The hole is spherical and has no spin, and the other core electrons are frozen, so there are no multiplets, spin–orbit splittings, satellites or widths. The structures were relaxed beforehand in our DFT code's r²SCAN. The runs have the one k-point (¼, ¼, 0), 0.2 eV of Gaussian smearing and no spin. The electron goes to the Fermi level, so the cell stays neutral. The hole's periodic images are removed by this study's own model of a Gaussian charge between grounded plates, with the oxide's calculated optical permittivity. The metal's electrons screen the hole, partly on its own atom, whose gain is counted in the bands within about 1 eV of the Fermi level. Holes are made only in the metal and within about 5.5 Å of it, since in so small a cell a further one and its images can pull the oxide's conduction band down to the Fermi level. The defect has the lowest form that a search found near its site, from starts that were built by rule or proposed by learned potentials. It's named as it was built, and its bonds show what it became. Only a few of the added and near atoms have a hole. Most near ones were picked for a bond to an added atom or for the largest change of their potential in our DFT code, so they aren't typical. The Fermi level sets its charge. Its own images are removed by that model too, with the static permittivity and a charge that is fitted to the far atoms' levels. The PAW files are Al_GW, Hf_sv_GW, N, O, Ti_sv and Zr_sv. Where mixing didn't settle, a run went on by direct minimisation, and any error from FEXCP is that first try's.", "known_errors": "Against measurements, this study's HSE06 values (r²SCAN's at metals) were off on average by 0.32 eV (28.4%) in 55 shifts of atoms at interfaces or defects (with the right sign in 50 of the 51 of 0.3 eV or more), 0.33 eV (12.1%) in 16 shifts between layers (with the right sign in 16 of the 16 of 0.3 eV or more) and 0.42 eV (42% of a typical shift of 1 eV) in 38 lines counted from another element's or from a metal's Fermi level. Our marks are 25% with nine right signs in ten for each of the first two groups, and 0.5 eV for the third. By those, the first misses. Without GeO₂'s values, whose miss led us to change Ge's PAW file, the first group was 0.29 eV (26.6%) off, and the first misses. 49 more measured values have no calculated one. A measured peak's assignment to a bonding is itself often inferred, and some were measured on another shell, as Ga's and Ge's 3d. Of the shifts in the first two groups, O's 12 were 0.50 eV (32.1%) off. As a test of the frozen core, HSE06's shifts between gas molecules were set against all-electron ΔSCF in PySCF: Al 2p was, on average over 2 shifts, 0.15 eV (12%) off; O 1s was, on average over 15 shifts, 0.02 eV (1%) off. The oxide's binding energies include this model's interface dipole, and are probably too high: against 18 measurements, such stacks' barriers for electrons in our DFT code's HSE06 were 0.8 eV off on average (25%) with oxidised interfaces and 1.3 eV (42%) with stoichiometric ones, mostly too low. In r²SCAN, in two stacks on Ru, a 4 × 4 mesh of k-points lowered the metal's line by 0.12 to 0.13 eV, which can be most of a metal atom's shift, and six of the oxide's by up to 0.06 eV (6% of a shift of 1 eV). In four stacks, twice the area moved eight of the oxide's lines by −0.07 to +0.12 eV. It raised most those whose hole draws part of an electron into the oxide, as happens where the barrier is low. ", "notes": ["The oxide's first layer at interface 1 is polarised the other way, which makes a head-to-head wall about 5 Å in, with an extra O atom. The Zr atoms at the head-to-head wall can trap electrons, which then count in the charge state of a defect beside them.", "No value is given where the hole and its periodic images pull an empty level of the oxide down to the Fermi level, and so draw electrons from the metal, which sudden photoemission need not do. That is so in r²SCAN, LAK and PBEsol for O186 in the clean stack and O174 in the clean stack."], "conventions": "A shift is positive where the binding energy is higher, and counts from a layer's mean line in the clean stack: O 1s from that of the orthorhombic Hf₀.₅Zr₀.₅O₂. A mean line is that of the layer's regular inner atoms, with their mean initial state and the mean screening of up to three of them. In the oxide they are those 3 to 5.5 Å from the metal, which screens them more than it would a thick film, and so unevenly that this zero is uncertain by a few tenths of an eV. A shift's initial-state part is that of the core's Kohn–Sham level in the ground state, and its final-state part is the rest, which comes from how the hole is screened. Each binding energy is calculated as a difference from the same line in a gas, and put on an absolute scale by the measured Al 2p at 79.33 eV in Al(C₅H₇O₂)₃ (as given in Schaaf, Lawrence Berkeley Laboratory preprint LBL-4176, 1975, on an old scale that is probably about 0.2 eV low) and O 1s at 539.9 eV in H₂O (as given in Huang, J. Chem. Theory Comput., 20, 7990, 2024). A shift uses no measured value. Bader charges are our DFT code's, in r²SCAN, without the hole. Atoms keep their numbers in the clean stack. A depth counts from the plane that divides two layers, which an interface's own atoms can lie on either side of. Added atoms follow the last. A change is an atom's binding energy with the defect, less its own in the clean stack. Places in Å count from the defect's centre, with z across the layers.", "mean_lines_of_the_clean_stack": [{"line": "O 1s", "layer": "orthorhombic Hf₀.₅Zr₀.₅O₂", "inner_atoms": 49, "of_which_a_hole_counts_in_the_mean": 1, "shift_eV": "the zero", "O 1s binding energy from the Fermi level, eV": {"r²SCAN": 531.78, "LAK": 531.75, "PBEsol": 531.77}, "standard_deviation_of_their_initial_state_shifts_in_PBEsol_eV": 0.37, "part of the line that is screening by the other layers, in the continuum model, eV": -0.31}], "the_same_atoms_in_the_clean_stack": [{"atom": "O319", "place": "4.1 Å into the orthorhombic Hf₀.₅Zr₀.₅O₂ from the electrode's outer plane at interface 2", "bonds_angstrom": {"Hf305": 2.117, "Zr337": 2.148, "Zr342": 2.258, "Hf303": 2.278}, "bader_charge": -1.37, "O 1s shift, eV": {"r²SCAN": -0.08, "LAK": -0.08, "PBEsol": -0.08}, "parts_of_PBEsol's_shift_eV": {"initial_state": -0.1, "final_state": 0.02}, "O 1s binding energy from the Fermi level, eV": {"r²SCAN": 531.7, "LAK": 531.67, "PBEsol": 531.69}, "its_gain_of_electrons_with_the_hole_in_r²SCAN": 0.0}, {"atom": "O330", "place": "3.8 Å into the orthorhombic Hf₀.₅Zr₀.₅O₂ from the electrode's outer plane at interface 2", "bonds_angstrom": {"Zr342": 1.988, "Hf307": 2.083, "Zr341": 2.188}, "bond_angles_degrees": [106, 126, 126], "bader_charge": -1.32, "O 1s shift, eV": {"r²SCAN": -0.35, "LAK": -0.33, "PBEsol": -0.35}, "parts_of_PBEsol's_shift_eV": {"initial_state": -0.36, "final_state": 0.01}, "O 1s binding energy from the Fermi level, eV": {"r²SCAN": 531.43, "LAK": 531.42, "PBEsol": 531.43}, "its_gain_of_electrons_with_the_hole_in_r²SCAN": 0.0}], "with_the_defect": [{"place": "3.1 Å into the orthorhombic Hf₀.₅Zr₀.₅O₂ from the electrode's outer plane at interface 2", "new_bonds_angstrom": {"O316–Al375": 1.82, "O329–Al375": 1.78, "O330–Al375": 1.78, "O368–Al375": 1.78}, "atoms_with_a_hole": [{"atom": "Al375", "which": "added", "place": "3.1 Å into the orthorhombic Hf₀.₅Zr₀.₅O₂ from the electrode's outer plane at interface 2", "bonds_angstrom": {"O368": 1.777, "O329": 1.782, "O330": 1.785, "O316": 1.825}, "bader_charge": 2.57, "Al 2p binding energy from the Fermi level, eV": {"r²SCAN": 75.31, "LAK": 75.37, "PBEsol": 75.19}, "its_gain_of_electrons_with_the_hole_in_r²SCAN": 0.05}, {"atom": "O319", "which": "2.9 Å from the defect's centre", "place": "4.2 Å into the orthorhombic Hf₀.₅Zr₀.₅O₂ from the electrode's outer plane at interface 2", "bonds_angstrom": {"Hf305": 2.031, "Zr337": 2.049, "Hf303": 2.161}, "bond_angles_degrees": [108, 112, 123], "bader_charge": -1.32, "O 1s shift, eV": {"r²SCAN": -0.58, "LAK": -0.55, "PBEsol": -0.55}, "parts_of_PBEsol's_shift_eV": {"initial_state": -0.64, "final_state": 0.09}, "O 1s binding energy from the Fermi level, eV": {"r²SCAN": 531.21, "LAK": 531.2, "PBEsol": 531.22}, "its_gain_of_electrons_with_the_hole_in_r²SCAN": 0.0, "change_eV": {"r²SCAN": -0.5, "LAK": -0.47, "PBEsol": -0.47}, "parts_of_PBEsol's_change_eV": {"initial_state": -0.54, "final_state": 0.07}}, {"atom": "O330", "which": "bonded to the added Al", "place": "3.7 Å into the orthorhombic Hf₀.₅Zr₀.₅O₂ from the electrode's outer plane at interface 2", "bonds_angstrom": {"Al375": 1.785, "Hf307": 2.104, "Zr341": 2.219}, "bond_angles_degrees": [102, 116, 138], "bader_charge": -1.5, "O 1s shift, eV": {"r²SCAN": -0.35, "LAK": -0.29, "PBEsol": -0.37}, "parts_of_PBEsol's_shift_eV": {"initial_state": -0.68, "final_state": 0.31}, "O 1s binding energy from the Fermi level, eV": {"r²SCAN": 531.43, "LAK": 531.46, "PBEsol": 531.4}, "its_gain_of_electrons_with_the_hole_in_r²SCAN": 0.0, "change_eV": {"r²SCAN": 0.0, "LAK": 0.04, "PBEsol": -0.02}, "parts_of_PBEsol's_change_eV": {"initial_state": -0.32, "final_state": 0.3}}], "near_atoms_angstrom": {"Al375": [0.0, 0.0, 0.0], "O368": [0.07, 0.37, 1.74], "O329": [0.85, 1.37, -0.76], "O330": [1.1, -1.25, -0.64], "O316": [-1.54, 0.5, -0.85], "O319": [-1.54, -2.2, -1.1], "Hf306": [-0.3, 1.95, -2.36], "O355": [-1.44, -2.12, 1.8], "O294": [0.68, 0.21, -3.16], "Ti15": [0.12, -1.22, 3.01], "O348": [1.7, -2.06, 1.89], "Hf307": [2.28, -0.67, -2.28], "Zr343": [2.41, 2.35, 0.2], "O351": [-2.86, 0.76, 1.82], "O372": [1.07, 2.87, 1.69], "Hf303": [-2.63, -0.72, -2.24], "Zr339": [-2.78, 2.25, 0.3]}, "PBEsol's initial-state changes of the near atoms' lines, with no hole, eV": {"O368 1s": -0.2, "O329 1s": -0.11, "O330 1s": -0.32, "O316 1s": -0.21, "O319 1s": -0.54, "Hf306 4f": -0.15, "O355 1s": -0.39, "O294 1s": -0.05, "Ti15 2p": 0.25, "O348 1s": -0.14, "Hf307 4f": 0.01, "Zr343 3d": -0.07, "O351 1s": -0.08, "O372 1s": -0.01, "Hf303 4f": 0.0, "Zr339 3d": 0.01}}], "agreement_of_the_functionals_on_the_changes": {"margin": 0.1, "all methods": {"on_each_atom's_sign": {"agree": 1, "disagree": 0, "too_close_to_tell": 1}, "on_each_pair's_order": {"agree": 1, "disagree": 0}}, "LAK against r²SCAN": {"on_each_atom's_sign": {"agree": 1, "disagree": 0, "too_close_to_tell": 1}, "on_each_pair's_order": {"agree": 1, "disagree": 0}, "mean_difference": 0.035, "mean_absolute_difference_as_percent_of_the_mean_size": 14.0, "mean_absolute_difference_in_changes_between_atoms_as_percent_of_their_mean_size": 2.0}, "PBEsol against r²SCAN": {"on_each_atom's_sign": {"agree": 1, "disagree": 0, "too_close_to_tell": 1}, "on_each_pair's_order": {"agree": 1, "disagree": 0}, "mean_difference": 0.005, "mean_absolute_difference_as_percent_of_the_mean_size": 10.0, "mean_absolute_difference_in_changes_between_atoms_as_percent_of_their_mean_size": 10.0}}, "median minutes for one hole on 32 CPUs, with each functional starting from the last one's orbitals": {"PBEsol": 27.2, "r²SCAN": 19.0, "LAK": 20.1}, "run_times": ["single points of the ground state in VASP, in PBEsol, then r²SCAN, then LAK, 2 runs (374 atoms): 4,543 to 5,328 s each on 32 vCPUs (AMD EPYC).", "single points with a core hole in VASP, in PBEsol, then r²SCAN, then LAK, 8 runs (374 atoms): 2,903 to 10,112 s each on 32 vCPUs (AMD EPYC, Intel Xeon)."]}